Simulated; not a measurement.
{"subject": "Diffusion of Li along the Σ5 (210)[001] symmetric tilt boundary of Ir (fcc)", "series": ["Solutes and the host's own atoms diffusing along the Σ5 (210)[001] symmetric tilt boundary of Ir (fcc), in which the moving element changes", "Diffusion of Li along grain boundaries of Ir (fcc), in which the boundary changes", "Diffusion of Li along the Σ5 (210)[001] symmetric tilt boundary of metals, in which the host changes"], "method": "Plane-wave PAW r²SCAN, at a cutoff of 570 eV, with no spin–orbit coupling, zero-point energy, tunnelling or entropy. The periodic cell has 150 sites and one defect, 8.6 Å from its images. Its size is fixed, as are the atoms at its second boundary, 13.3 Å away. The perfect crystal's cell has 108 sites, and meshes that are about as dense. A learned potential proposed the defect's forms and the hops between them, some of several atoms at once, within about 4.5 Å of the boundary. An optimiser of ours then relaxed on r²SCAN's forces the forms that might be lowest, and the forms and saddles of the lowest routes, aiming at 0.03 eV/Å, on 5 k-points and with a Gaussian smearing of 0.25 eV. Those runs had no spin. Hops in which atoms pass from site to site in a ring round the cell were left out. Each relaxed hop was traced from end to end, in steps that move no atom by more than about 1 Å, so a short one may have no points but its ends and its top. No frequencies were calculated. Each energy is a single point on 25 k-points, with a search for lower electronic states, extrapolated from a smearing of 0.15 eV. There the program solves a few k-points and interpolates to the rest, and the search's trials take a coarser mesh. The other methods are such single points on r²SCAN's deciding structures, on 25 k-points, scaled to their own volume of Ir: PBEsol (330 eV, lengths × 0.9959) and RPBE (330 eV, lengths × 1.011). Lengths, charges and moments are r²SCAN's. A route is a chain of hops that carries Li on without end, at least partly along the named direction, and its migration barrier is its highest point over that defect's lowest form. A guest and its vacancy or extra atom travel together, within about half the cell's width, so routes on which they part are left out. Each activation energy counts from the lowest state in its own cell, so where the boundary binds the mover it can have a higher one than the crystal and still carry more. An activation energy adds the cost of forming that defect from the lowest state of Li in the same cell, with the host's atoms taken from or given to the perfect crystal.", "known_errors": "In random cases without a gap, a second search, twice as hard and on another potential, changed the easiest direction's value by 0.03 eV on average (2% of the mean value), and by over 0.1 eV in 4 of 32, and the other direction's by 0.02 eV on average (1% of the mean value), and by over 0.1 eV in 3 of 32. In tests, mostly of metals' grain boundaries, a new search in a cell of about twice the area changed the easiest direction's value by 0.15 eV on average (8% of the mean value), and by over 0.1 eV in 7 of 12, and the other direction's by 0.13 eV on average (6% of the mean value), and by over 0.1 eV in 3 of 11. One ordered boundary or interface at 0 K isn't a real one, which is more disordered and has many routes.", "lab_check": "This sort missed its lab check, of activation energies in metals. Differences between guests in one metal were off by 0.41 eV, or 148% of their measured size. Differences between metals' self-diffusion were off by 0.50 eV, or 54% of their measured size. Most guests' measurements are of the triple product, which includes segregation, and were compared with the route's top over the guest in the perfect crystal. The median of three of our higher-energy boundaries stood for a polycrystal. Each was taken in its easiest direction, though a real polycrystal needs the harder ones too.", "clean_boundary": {"method": "r²SCAN", "crystal": "fcc", "sigma": 5, "disorientation_deg": 36.87, "energy_J_m2": 1.634, "excess_volume_A": 0.4, "work_of_separation_J_m2": 5.07, "roomiest_hole_radius_A": 2.25, "roomiest_hole_radius_in_the_bulk_A": 1.92, "repeat_in_coincidence_cells": 1, "found_by": "A search of 5,099 trials on interatomic potentials, ranked by the learned PET-MAD, varied the grains' slide, the boundary's number of atoms and its repeat, at the crystal's composition. r²SCAN relaxed the lowest candidates, and this is the lowest of those that ended soundly, or the simplest that ties with it."}, "in_the_perfect_crystal": [{"defect": "Li on a site", "searched": {"PET-MAD": {"starts": 5, "forms": 1}, "r²SCAN": {"forms": 1}}, "forms": [{"form": "A", "Li": {"neighbours_A": {"Ir": [2.7, 2.7, 2.7, 2.7, 2.7, 2.7, 2.7, 2.7, 2.7, 2.7, 2.71, 2.71]}, "next_atom_beyond_those_A": 3.82, "Voronoi_volume_A3": 14.0, "from_the_nearest_Ir_site_A": 0.0, "Bader_charge_e": 0.85}, "over_the_lowest_form_eV": {"r²SCAN": 0.0}}], "lowest_form_over_the_lowest_state_of_Li_here_eV": {"r²SCAN": 0.0, "PBEsol": 0.0, "RPBE": 0.0}}, {"defect": "Li in place of Ir, with one Ir vacancy", "searched": {"PET-MAD": {"starts": 20, "forms": 4, "paths": 6}, "r²SCAN": {"forms": 3, "paths": 2}}, "forms": [{"form": "A", "Li": {"neighbours_A": {"Ir": [2.69, 2.69, 2.69, 2.69, 2.71, 2.71, 2.72, 2.72, 2.72, 2.72, 2.72, 2.76]}, "next_atom_beyond_those_A": 3.79, "Voronoi_volume_A3": 14.1, "from_the_nearest_Ir_site_A": 0.04, "Bader_charge_e": 0.85}, "emptiest_Ir_site_before_it_was_emptied": {"neighbours_A": {"Ir": [2.72, 2.72, 2.72, 2.72, 2.72, 2.72, 2.72, 2.72, 2.72, 2.72, 2.72, 2.72]}, "next_atom_beyond_those_A": 3.84, "Voronoi_volume_A3": 14.2}, "nearest_atom_to_that_site_now_A": 2.68, "Li_to_that_A": 5.4, "over_the_lowest_form_eV": {"r²SCAN": 0.0}}, {"form": "B", "Li": {"neighbours_A": {"Ir": [2.69, 2.69, 2.7, 2.7, 2.7, 2.71, 2.71, 2.71, 2.71, 2.71, 2.72, 2.73]}, "next_atom_beyond_those_A": 3.82, "Voronoi_volume_A3": 14.0, "from_the_nearest_Ir_site_A": 0.0, "Bader_charge_e": 0.85}, "emptiest_Ir_site_before_it_was_emptied": {"neighbours_A": {"Ir": [2.72, 2.72, 2.72, 2.72, 2.72, 2.72, 2.72, 2.72, 2.72, 2.72, 2.72, 2.72]}, "next_atom_beyond_those_A": 3.84, "Voronoi_volume_A3": 14.2}, "nearest_atom_to_that_site_now_A": 2.67, "Li_to_that_A": 4.71, "over_the_lowest_form_eV": {"r²SCAN": 0.06}}, {"form": "C", "Li": {"neighbours_A": {"Ir": [2.67, 2.67, 2.67, 2.67, 2.68, 2.68, 2.76, 2.76, 2.76, 2.76, 2.81]}, "next_atom_beyond_those_A": 3.7, "Voronoi_volume_A3": 15.4, "from_the_nearest_Ir_site_A": 0.11, "Bader_charge_e": 0.85}, "emptiest_Ir_site_before_it_was_emptied": {"neighbours_A": {"Ir": [2.72, 2.72, 2.72, 2.72, 2.72, 2.72, 2.72, 2.72, 2.72, 2.72, 2.72, 2.72]}, "next_atom_beyond_those_A": 3.84, "Voronoi_volume_A3": 14.2}, "nearest_atom_to_that_site_now_A": 2.61, "Li_to_that_A": 2.61, "over_the_lowest_form_eV": {"r²SCAN": 0.26}}], "lowest_form_over_the_lowest_state_of_Li_here_eV": {"r²SCAN": 1.66, "PBEsol": 1.91, "RPBE": 1.57}, "main_hops": [{"hop": 1, "between_forms": ["C", "C"], "atoms_that_move_A": [["Li", 2.5]], "Li_at_the_top": {"neighbours_A": {"Ir": [2.42, 2.42, 2.42, 2.42]}, "next_atom_beyond_those_A": 2.97, "Voronoi_volume_A3": 17.4, "Bader_charge_e": 0.85}, "top_over_its_two_ends_eV": {"r²SCAN": [0.52, 0.52]}, "top_over_the_lowest_form_eV": {"r²SCAN": 0.78}}, {"hop": 2, "between_forms": ["C", "C"], "atoms_that_move_A": [["Ir", 2.71]], "Ir_at_the_top": {"neighbours_A": {"Li": [2.36], "Ir": [2.43, 2.5, 2.61, 2.72, 2.72]}, "next_atom_beyond_those_A": 3.2, "Voronoi_volume_A3": 17.6, "Bader_charge_e": -0.04}, "top_over_its_two_ends_eV": {"r²SCAN": [2.22, 2.22]}, "top_over_the_lowest_form_eV": {"r²SCAN": 2.47}}], "lowest_route_in_any_direction": {"hops_in_a_repeat": 4, "repeat_A": 2.72, "highest_hop": 2, "migration_barrier_eV": {"r²SCAN": 2.47, "PBEsol": 2.54, "RPBE": 2.32}}}, {"defect": "Li as an interstitial, or on a site beside an interstitial Ir atom", "not_calculated": "The learned potential put this defect's forms, and any routes that it found, over 1 eV above another's."}], "at_the_boundary": [{"defect": "Li on a site", "searched": {"PET-MAD": {"starts": 26, "forms": 10}, "r²SCAN": {"forms": 3}}, "forms": [{"form": "A", "Li": {"height_A": 3.74, "neighbours_A": {"Ir": [2.6, 2.65, 2.65, 2.65, 2.68, 2.68, 2.7, 2.73, 2.76, 2.76, 2.77, 2.77]}, "next_atom_beyond_those_A": 3.74, "Voronoi_volume_A3": 13.9, "from_the_nearest_Ir_site_A": 0.05, "Bader_charge_e": 0.85}, "over_the_lowest_form_eV": {"r²SCAN": 0.0}}, {"form": "B", "Li": {"height_A": 0.03, "neighbours_A": {"Ir": [2.83, 2.85, 2.85, 2.85, 2.85, 2.86, 2.86, 2.86, 2.86, 2.86, 2.89, 2.89]}, "next_atom_beyond_those_A": 3.81, "Voronoi_volume_A3": 17.2, "from_the_nearest_Ir_site_A": 0.02, "Bader_charge_e": 0.87}, "over_the_lowest_form_eV": {"r²SCAN": 0.05}}], "lowest_form_over_the_lowest_state_of_Li_here_eV": {"r²SCAN": 0.0, "PBEsol": 0.0, "RPBE": 0.0}}, {"defect": "Li in place of Ir, with one Ir vacancy", "searched": {"PET-MAD": {"starts": 224, "forms": 250, "paths": 1431}, "r²SCAN": {"forms": 31, "paths": 19, "further_tops_looked_at": 46}}, "forms": [{"form": "A", "Li": {"height_A": 0.05, "neighbours_A": {"Ir": [2.7, 2.76, 2.76]}, "next_atom_beyond_those_A": 3.16, "Voronoi_volume_A3": 20.8, "from_the_nearest_Ir_site_A": 1.19, "Bader_charge_e": 0.89}, "emptiest_Ir_site_before_it_was_emptied": {"height_A": 1.17, "neighbours_A": {"Ir": [2.41, 2.62, 2.62, 2.62, 2.64, 2.69, 2.69, 2.83, 2.85, 2.85]}, "next_atom_beyond_those_A": 3.68, "Voronoi_volume_A3": 14.9}, "nearest_atom_to_that_site_now_A": 1.22, "Li_to_that_A": 1.22, "over_the_lowest_form_eV": {"r²SCAN": 0.0}}, {"form": "B", "Li": {"height_A": 1.28, "neighbours_A": {"Ir": [2.61, 2.68, 2.69, 2.81, 2.83, 2.89, 2.92, 3.12, 3.13, 3.27]}, "next_atom_beyond_those_A": 3.33, "Voronoi_volume_A3": 18.3, "from_the_nearest_Ir_site_A": 0.73, "Bader_charge_e": 0.87}, "emptiest_Ir_site_before_it_was_emptied": {"height_A": 1.17, "neighbours_A": {"Ir": [2.41, 2.62, 2.62, 2.62, 2.64, 2.69, 2.69, 2.83, 2.85, 2.85]}, "next_atom_beyond_those_A": 3.68, "Voronoi_volume_A3": 14.9}, "nearest_atom_to_that_site_now_A": 2.14, "Li_to_that_A": 2.14, "over_the_lowest_form_eV": {"r²SCAN": 0.09}}, {"form": "C", "Li": {"height_A": 1.21, "neighbours_A": {"Ir": [2.35, 2.52, 2.55, 2.56, 2.67, 2.69, 2.69, 2.75, 2.9, 2.91]}, "next_atom_beyond_those_A": 3.61, "Voronoi_volume_A3": 14.5, "from_the_nearest_Ir_site_A": 0.09, "Bader_charge_e": 0.84}, "emptiest_Ir_site_before_it_was_emptied": {"height_A": 1.17, "neighbours_A": {"Ir": [2.41, 2.62, 2.62, 2.62, 2.64, 2.69, 2.69, 2.83, 2.85, 2.85]}, "next_atom_beyond_those_A": 3.68, "Voronoi_volume_A3": 14.9}, "nearest_atom_to_that_site_now_A": 2.2, "Li_to_that_A": 4.64, "over_the_lowest_form_eV": {"r²SCAN": 0.35}}, {"form": "D", "Li": {"height_A": 1.67, "neighbours_A": {"Ir": [2.67, 2.67, 2.69, 2.73, 2.73, 2.74, 2.74, 2.74, 2.87, 2.87, 2.94]}, "next_atom_beyond_those_A": 3.48, "Voronoi_volume_A3": 15.9, "from_the_nearest_Ir_site_A": 0.25, "Bader_charge_e": 0.86}, "emptiest_Ir_site_before_it_was_emptied": {"height_A": 1.17, "neighbours_A": {"Ir": [2.41, 2.62, 2.62, 2.62, 2.64, 2.69, 2.69, 2.83, 2.85, 2.85]}, "next_atom_beyond_those_A": 3.68, "Voronoi_volume_A3": 14.9}, "nearest_atom_to_that_site_now_A": 2.19, "Li_to_that_A": 3.85, "over_the_lowest_form_eV": {"r²SCAN": 0.52}}, {"form": "E", "Li": {"height_A": 1.78, "neighbours_A": {"Ir": [2.63, 2.63, 2.67, 2.78, 2.78, 2.81, 2.81, 2.82, 2.82, 2.86]}, "next_atom_beyond_those_A": 3.57, "Voronoi_volume_A3": 16.8, "from_the_nearest_Ir_site_A": 0.16, "Bader_charge_e": 0.86}, "emptiest_Ir_site_before_it_was_emptied": {"height_A": 2.81, "neighbours_A": {"Ir": [2.62, 2.62, 2.71, 2.71, 2.71, 2.72, 2.73, 2.74, 2.74, 2.74, 2.74, 2.94]}, "next_atom_beyond_those_A": 3.82, "Voronoi_volume_A3": 14.3}, "nearest_atom_to_that_site_now_A": 2.49, "Li_to_that_A": 2.68, "over_the_lowest_form_eV": {"r²SCAN": 0.97}}, {"form": "F", "Li": {"height_A": 2.75, "neighbours_A": {"Ir": [2.56, 2.56, 2.72, 2.72, 2.72, 2.74, 2.74, 2.75, 2.75, 2.78, 2.88]}, "next_atom_beyond_those_A": 3.76, "Voronoi_volume_A3": 15.4, "from_the_nearest_Ir_site_A": 0.06, "Bader_charge_e": 0.85}, "emptiest_Ir_site_before_it_was_emptied": {"height_A": 1.9, "neighbours_A": {"Ir": [2.63, 2.69, 2.69, 2.73, 2.74, 2.74, 2.75, 2.77, 2.77, 2.8, 2.8]}, "next_atom_beyond_those_A": 3.74, "Voronoi_volume_A3": 15.5}, "nearest_atom_to_that_site_now_A": 2.54, "Li_to_that_A": 2.68, "over_the_lowest_form_eV": {"r²SCAN": 1.08}}, {"form": "G", "Li": {"height_A": 1.78, "neighbours_A": {"Ir": [2.69, 2.71, 2.71, 2.72, 2.73, 2.74, 2.77, 2.77, 2.8, 2.82, 2.82, 2.86]}, "next_atom_beyond_those_A": 3.65, "Voronoi_volume_A3": 14.9, "from_the_nearest_Ir_site_A": 0.14, "Bader_charge_e": 0.86}, "emptiest_Ir_site_before_it_was_emptied": {"height_A": 1.17, "neighbours_A": {"Ir": [2.41, 2.62, 2.62, 2.62, 2.64, 2.69, 2.69, 2.83, 2.85, 2.85]}, "next_atom_beyond_those_A": 3.68, "Voronoi_volume_A3": 14.9}, "nearest_atom_to_that_site_now_A": 1.94, "Li_to_that_A": 3.97, "host_atoms_well_off_their_sites": 1, "over_the_lowest_form_eV": {"r²SCAN": 1.13}}], "lowest_form_over_the_lowest_state_of_Li_here_eV": {"r²SCAN": 1.16, "PBEsol": 1.17, "RPBE": 1.01}, "main_hops": [{"hop": 1, "between_forms": ["C", "one that isn't listed"], "atoms_that_move_A": [["Ir", 2.73]], "Ir_at_the_top": {"height_A": 1.14, "neighbours_A": {"Ir": [2.46, 2.55, 2.57, 2.58, 2.83, 2.84]}, "next_atom_beyond_those_A": 3.21, "Voronoi_volume_A3": 18.5, "Bader_charge_e": 0.02}, "top_over_the_lowest_form_eV": {"r²SCAN": 1.52}}, {"hop": 2, "between_forms": ["one that isn't listed", "one that isn't listed"], "atoms_that_move_A": [["Li", 2.16]], "Li_at_the_top": {"height_A": 0.59, "neighbours_A": {"Ir": [2.21, 2.27, 2.37, 2.48, 2.66]}, "next_atom_beyond_those_A": 2.8, "Voronoi_volume_A3": 15.4, "Bader_charge_e": 0.83}, "top_over_the_lowest_form_eV": {"r²SCAN": 1.55}}, {"hop": 3, "between_forms": ["C", "B"], "atoms_that_move_A": [["Ir", 2.44], ["Li", 2.1]], "Li_at_the_top": {"height_A": 1.19, "neighbours_A": {"Ir": [2.44, 2.51, 2.51, 2.62, 2.72, 2.84, 2.84, 3.09]}, "next_atom_beyond_those_A": 3.14, "Voronoi_volume_A3": 16.4, "Bader_charge_e": 0.85}, "top_over_its_two_ends_eV": {"r²SCAN": [1.23, 1.49]}, "top_over_the_lowest_form_eV": {"r²SCAN": 1.59}}, {"hop": 4, "between_forms": ["E", "F"], "atoms_that_move_A": [["Li", 2.62]], "Li_at_the_top": {"height_A": 2.31, "neighbours_A": {"Ir": [2.39, 2.4, 2.47, 2.47]}, "next_atom_beyond_those_A": 3.04, "Voronoi_volume_A3": 19.0, "Bader_charge_e": 0.85}, "top_over_its_two_ends_eV": {"r²SCAN": [0.69, 0.57]}, "top_over_the_lowest_form_eV": {"r²SCAN": 1.66}}, {"hop": 5, "between_forms": ["E", "one that isn't listed"], "atoms_that_move_A": [["Ir", 2.47]], "Ir_at_the_top": {"height_A": 1.95, "neighbours_A": {"Li": [2.47], "Ir": [2.48, 2.49, 2.54, 2.62]}, "next_atom_beyond_those_A": 2.95, "Voronoi_volume_A3": 17.1, "Bader_charge_e": -0.08}, "top_over_the_lowest_form_eV": {"r²SCAN": 1.73}}, {"hop": 6, "between_forms": ["one that isn't listed", "one that isn't listed"], "atoms_that_move_A": [["Ir", 2.5]], "Ir_at_the_top": {"height_A": 0.9, "neighbours_A": {"Ir": [2.47, 2.47, 2.52, 2.58, 2.59, 2.82]}, "next_atom_beyond_those_A": 3.46, "Voronoi_volume_A3": 18.4, "Bader_charge_e": 0.03}, "top_over_the_lowest_form_eV": {"r²SCAN": 1.79}}, {"hop": 7, "between_forms": ["one that isn't listed", "one that isn't listed"], "atoms_that_move_A": [["Ir", 2.72]], "Ir_at_the_top": {"height_A": 1.19, "neighbours_A": {"Ir": [2.48, 2.55, 2.56, 2.58, 2.81, 2.89, 3.12], "Li": [3.11]}, "next_atom_beyond_those_A": 3.34, "Voronoi_volume_A3": 18.6, "Bader_charge_e": -0.0}, "top_over_the_lowest_form_eV": {"r²SCAN": 1.79}}, {"hop": 8, "between_forms": ["G", "D"], "atoms_that_move_A": [["Ir", 2.18], ["Ir", 1.88]], "Ir_at_the_top": {"height_A": 1.1, "neighbours_A": {"Ir": [2.48, 2.49, 2.57, 2.57, 2.57, 2.62]}, "next_atom_beyond_those_A": 2.97, "Voronoi_volume_A3": 16.5, "Bader_charge_e": -0.02}, "top_over_its_two_ends_eV": {"r²SCAN": [0.7, 1.31]}, "top_over_the_lowest_form_eV": {"r²SCAN": 1.83}}], "lowest_route_along_[001]": {"hops_in_a_repeat": 10, "repeat_A": {"[001]": 3.85, "[1-20]": 0.0}, "highest_hop": 3, "migration_barrier_eV": {"r²SCAN": 1.59, "PBEsol": 1.69, "RPBE": 1.52}}, "lowest_route_along_[1-20]": {"hops_in_a_repeat": 14, "repeat_A": {"[001]": 1.92, "[1-20]": 4.3}, "highest_hop": 8, "migration_barrier_eV": {"r²SCAN": 1.83, "PBEsol": 2.0, "RPBE": 1.73}}}, {"defect": "Li as an interstitial, or on a site beside an interstitial Ir atom", "searched": {"PET-MAD": {"starts": 147, "forms": 22, "paths": 701}, "r²SCAN": {"forms": 5, "paths": 7, "further_tops_looked_at": 8}}, "forms": [{"form": "A", "Li": {"height_A": 0.04, "neighbours_A": {"Ir": [2.29, 2.29, 2.42, 2.42, 2.43, 2.43, 2.48, 2.71, 2.71]}, "next_atom_beyond_those_A": 3.14, "Voronoi_volume_A3": 11.7, "from_the_nearest_Ir_site_A": 2.16, "Bader_charge_e": 0.81}, "over_the_lowest_form_eV": {"r²SCAN": 0.0}}, {"form": "B", "Li": {"height_A": 1.3, "neighbours_A": {"Ir": [2.41, 2.42, 2.44, 2.58, 2.6, 2.64, 2.72, 2.83, 2.85, 3.03, 3.14]}, "next_atom_beyond_those_A": 3.57, "Voronoi_volume_A3": 14.1, "from_the_nearest_Ir_site_A": 0.23, "Bader_charge_e": 0.84}, "Ir_atom_farthest_off_a_site": {"height_A": 0.2, "neighbours_A": {"Ir": [2.35, 2.46, 2.5, 2.55, 2.56, 2.57, 2.73, 2.83, 2.91], "Li": [2.42]}, "next_atom_beyond_those_A": 3.35, "Voronoi_volume_A3": 12.8, "from_the_nearest_Ir_site_A": 2.04}, "Li_to_that_A": 2.42, "host_atoms_well_off_their_sites": 1, "over_the_lowest_form_eV": {"r²SCAN": 1.33}}, {"form": "C", "Li": {"height_A": 1.25, "neighbours_A": {"Ir": [2.41, 2.42, 2.44, 2.58, 2.59, 2.64, 2.71, 2.82, 2.88, 3.03, 3.11]}, "next_atom_beyond_those_A": 3.57, "Voronoi_volume_A3": 14.1, "from_the_nearest_Ir_site_A": 0.23, "Bader_charge_e": 0.84}, "Ir_atom_farthest_off_a_site": {"height_A": 0.12, "neighbours_A": {"Ir": [2.35, 2.46, 2.49, 2.55, 2.56, 2.57, 2.73, 2.82, 2.94], "Li": [2.42]}, "next_atom_beyond_those_A": 3.32, "Voronoi_volume_A3": 12.8, "from_the_nearest_Ir_site_A": 2.05}, "Li_to_that_A": 2.42, "host_atoms_well_off_their_sites": 1, "over_the_lowest_form_eV": {"r²SCAN": 1.37}}, {"form": "D", "Li": {"height_A": 0.03, "neighbours_A": {"Ir": [2.24, 2.25, 2.42, 2.49, 2.49, 2.5, 2.5, 2.61, 2.61]}, "next_atom_beyond_those_A": 3.27, "Voronoi_volume_A3": 11.9, "from_the_nearest_Ir_site_A": 2.06, "Bader_charge_e": 0.81}, "host_atoms_well_off_their_sites": 2, "over_the_lowest_form_eV": {"r²SCAN": 1.74}}, {"form": "E", "Li": {"height_A": 0.02, "neighbours_A": {"Ir": [2.3, 2.3, 2.34, 2.35, 2.38, 2.39]}, "next_atom_beyond_those_A": 3.37, "Voronoi_volume_A3": 13.9, "from_the_nearest_Ir_site_A": 1.93, "Bader_charge_e": 0.81}, "host_atoms_well_off_their_sites": 2, "over_the_lowest_form_eV": {"r²SCAN": 1.85}}], "lowest_form_over_the_lowest_state_of_Li_here_eV": {"r²SCAN": 0.28, "PBEsol": 0.08, "RPBE": 0.3}, "main_hops": [{"hop": 1, "between_forms": ["A", "B"], "atoms_that_move_A": [["Li", 2.22], ["Ir", 2.16]], "Li_at_the_top": {"height_A": 0.58, "neighbours_A": {"Ir": [2.28, 2.33, 2.45, 2.55, 2.61, 2.65, 2.69, 2.8]}, "next_atom_beyond_those_A": 3.14, "Voronoi_volume_A3": 14.0, "Bader_charge_e": 0.83}, "top_over_its_two_ends_eV": {"r²SCAN": [2.02, 0.7]}, "top_over_the_lowest_form_eV": {"r²SCAN": 2.02}}, {"hop": 2, "between_forms": ["E", "C"], "atoms_that_move_A": [["Li", 2.03], ["Ir", 1.68]], "Li_at_the_top": {"height_A": 0.83, "neighbours_A": {"Ir": [2.17, 2.24, 2.25, 2.45, 2.46, 2.66, 2.66]}, "next_atom_beyond_those_A": 3.14, "Voronoi_volume_A3": 13.1, "Bader_charge_e": 0.81}, "top_over_its_two_ends_eV": {"r²SCAN": [0.41, 0.89]}, "top_over_the_lowest_form_eV": {"r²SCAN": 2.26}}, {"hop": 3, "between_forms": ["D", "A"], "atoms_that_move_A": [["Ir", 1.73], ["Ir", 1.71]], "Ir_at_the_top": {"height_A": 0.84, "neighbours_A": {"Ir": [2.39, 2.48, 2.53, 2.58, 2.7, 2.7, 2.95]}, "next_atom_beyond_those_A": 3.24, "Voronoi_volume_A3": 16.8, "Bader_charge_e": 0.07}, "top_over_its_two_ends_eV": {"r²SCAN": [0.64, 2.39]}, "top_over_the_lowest_form_eV": {"r²SCAN": 2.39}}], "lowest_route_along_[001]": {"hops_in_a_repeat": 3, "repeat_A": {"[001]": 3.84, "[1-20]": 0.0}, "highest_hop": 1, "migration_barrier_eV": {"r²SCAN": 2.02, "PBEsol": 2.14, "RPBE": 1.81}}, "lowest_route_along_[1-20]": {"hops_in_a_repeat": 4, "repeat_A": {"[001]": 1.92, "[1-20]": 4.3}, "highest_hop": 3, "migration_barrier_eV": {"r²SCAN": 2.39, "PBEsol": 2.55, "RPBE": 2.18}}}], "result": {"in the perfect crystal": {"carried_in_r²SCAN_by": "Li in place of Ir, with one Ir vacancy", "activation_energy_eV": {"r²SCAN": 4.13, "PBEsol": 4.45, "RPBE": 3.89}}, "along [001]": {"carried_in_r²SCAN_by": "Li as an interstitial, or on a site beside an interstitial Ir atom", "activation_energy_eV": {"r²SCAN": 2.3, "PBEsol": 2.22, "RPBE": 2.12}}, "along [1-20]": {"carried_in_r²SCAN_by": "Li as an interstitial, or on a site beside an interstitial Ir atom", "activation_energy_eV": {"r²SCAN": 2.67, "PBEsol": 2.63, "RPBE": 2.48}}, "segregation_energy_eV_negative_if_bound": {"r²SCAN": -0.18, "PBEsol": -0.17, "RPBE": -0.2}, "easiest_top_over_the_lowest_state_in_the_perfect_crystal_eV": {"r²SCAN": 2.12, "PBEsol": 2.04, "RPBE": 1.92}, "easiest_direction_less_the_perfect_crystal_eV": {"r²SCAN": -1.83, "PBEsol": -2.23, "RPBE": -1.78}, "agreement": "The methods agree on the sign. In r²SCAN, PBEsol and RPBE the activation energy is lower along the boundary. They span 0.45 eV, or 20% of the largest.", "with_the_segregation_energy_counted": {"about": "That difference plus the segregation energy is the change in the activation energy of the flux of Li, while it's dilute and in equilibrium with the perfect crystal. A strongly bound one soon fills its sites, and then gains less.", "easiest_direction_less_the_perfect_crystal_eV": {"r²SCAN": -2.01, "PBEsol": -2.4, "RPBE": -1.98}, "agreement": "The methods agree on the sign. In r²SCAN, PBEsol and RPBE that flux has a lower activation energy along the boundary. They span 0.42 eV, or 17% of the largest."}, "log10_rates": {"about": "The common logarithm of (kT/h) exp(−E/kT), per second, with that activation energy as E. The prefactor is assumed, and entropies and correlation are left out, so it may be off by a few powers of ten.", "at_100_C": {"easiest direction": {"r²SCAN": -18.2, "PBEsol": -17.1, "RPBE": -15.7, "spread": 2.5}, "perfect crystal": {"r²SCAN": -42.9, "PBEsol": -47.2, "RPBE": -39.6, "spread": 7.6}}, "at_400_C": {"easiest direction": {"r²SCAN": -4.1, "PBEsol": -3.5, "RPBE": -2.7, "spread": 1.4}, "perfect crystal": {"r²SCAN": -17.8, "PBEsol": -20.2, "RPBE": -16.0, "spread": 4.2}}}}, "structures": {"of": "Li as an interstitial, or on a site beside an interstitial Ir atom, at the boundary, relaxed in r²SCAN", "cell_A": [[9.6125, 4.2988, 0.0], [0.0, 8.5976, 0.0], [0.0, 0.0, 26.6006]], "boundary_at_z_A": 13.3, "symbols": "Ir Ir Ir Ir Ir Ir Ir Ir Ir Ir Ir Ir Ir Ir Ir Ir Ir Ir Ir Ir Ir Ir Ir Ir Ir Ir Ir Ir Ir Ir Ir Ir Ir Ir Ir Ir Ir Ir Ir Ir Ir Ir Ir Ir Ir Ir Ir Ir Ir Ir Ir Ir Ir Ir Ir Ir Ir Ir Ir Ir Ir Ir Ir Ir Ir Ir Ir Ir Ir Ir Ir Ir Ir Ir Ir Ir Ir Ir Ir Ir Ir Ir Ir Ir Ir Ir Ir Ir Ir Ir Ir Ir Ir Ir Ir Ir Ir Ir Ir Ir Ir Ir Ir Ir Ir Ir Ir Ir Ir Ir Ir Ir Ir Ir Ir Ir Ir Ir Ir Ir Ir Ir Ir Ir Ir Ir Ir Ir Ir Ir Ir Ir Ir Ir Ir Ir Ir Ir Ir Ir Ir Ir Ir Ir Ir Ir Ir Ir Ir Ir Li", "lowest_form_A": [[3.84, 0.48, 1.17], [3.84, 3.02, 1.84], [3.84, 3.0, 24.7], [3.84, 0.45, 25.37], [1.92, 2.21, 26.58], [5.77, 4.78, 1.17], [5.77, 7.32, 1.84], [5.77, 7.3, 24.7], [5.77, 4.75, 25.37], [3.84, 6.51, 26.58], [7.69, 9.08, 1.17], [7.69, 11.62, 1.84], [7.69, 11.59, 24.7], [7.69, 9.05, 25.37], [5.77, 10.81, 26.58], [9.61, 4.78, 1.17], [9.61, 7.32, 1.84], [9.61, 7.3, 24.7], [9.61, 4.75, 25.37], [7.69, 6.51, 26.58], [11.54, 9.08, 1.17], [11.54, 11.62, 1.84], [11.54, 11.59, 24.7], [11.54, 9.05, 25.37], [9.61, 10.81, 26.58], [1.92, 1.3, 2.74], [1.92, 3.86, 3.64], [3.84, 2.16, 4.45], [1.92, 0.44, 5.32], [1.92, 3.02, 6.22], [3.85, 1.31, 7.0], [3.85, 3.89, 7.9], [1.92, 2.17, 8.78], [3.84, 0.47, 9.59], [3.84, 3.02, 10.5], [1.92, 1.3, 11.39], [1.86, 3.83, 12.05], [3.84, 2.02, 13.28], [1.92, 1.28, 15.15], [3.85, 3.0, 16.05], [3.85, 0.44, 16.95], [1.92, 2.14, 17.76], [3.85, 3.87, 18.64], [3.84, 1.28, 19.54], [1.92, 2.99, 20.32], [1.92, 0.41, 21.22], [3.85, 2.13, 22.09], [1.92, 3.83, 22.9], [1.92, 1.28, 23.8], [3.84, 5.6, 2.74], [3.84, 8.16, 3.64], [5.77, 6.46, 4.44], [3.84, 4.73, 5.32], [3.84, 7.32, 6.21], [5.77, 5.61, 7.0], [5.77, 8.19, 7.9], [3.84, 6.48, 8.74], [5.77, 4.76, 9.58], [5.77, 7.32, 10.47], [3.84, 5.64, 11.28], [3.84, 8.14, 12.06], [5.79, 6.4, 13.27], [3.85, 8.11, 14.48], [3.85, 5.62, 15.26], [5.77, 7.3, 16.07], [5.77, 4.74, 16.96], [3.84, 6.45, 17.81], [5.77, 8.17, 18.64], [5.77, 5.58, 19.54], [3.85, 7.3, 20.33], [3.84, 4.71, 21.22], [5.77, 6.43, 22.1], [3.84, 8.13, 22.9], [3.84, 5.58, 23.8], [5.77, 9.9, 2.74], [5.77, 12.46, 3.64], [7.69, 10.76, 4.45], [5.77, 9.03, 5.32], [5.77, 11.62, 6.22], [7.69, 9.91, 7.0], [7.69, 12.49, 7.9], [5.76, 10.77, 8.78], [7.69, 9.06, 9.58], [7.71, 11.61, 10.46], [5.77, 9.9, 11.39], [5.83, 12.43, 12.05], [7.69, 10.69, 13.27], [5.83, 12.41, 14.49], [5.77, 9.88, 15.15], [7.71, 11.59, 16.08], [7.69, 9.04, 16.95], [5.77, 10.74, 17.76], [7.69, 12.46, 18.64], [7.69, 9.88, 19.54], [5.77, 11.59, 20.32], [5.77, 9.01, 21.22], [7.69, 10.73, 22.09], [5.77, 12.43, 22.9], [5.77, 9.88, 23.8], [7.69, 5.6, 2.74], [7.69, 8.16, 3.64], [9.61, 6.46, 4.45], [7.69, 4.73, 5.32], [7.69, 7.32, 6.22], [9.61, 5.61, 7.0], [9.61, 8.19, 7.9], [7.68, 6.46, 8.77], [9.62, 4.76, 9.58], [9.59, 7.31, 10.46], [7.7, 5.6, 11.39], [7.69, 8.14, 12.06], [9.62, 6.39, 13.27], [7.69, 8.12, 14.48], [7.7, 5.58, 15.15], [9.6, 7.3, 16.08], [9.61, 4.74, 16.95], [7.68, 6.44, 17.77], [9.61, 8.17, 18.64], [9.61, 5.58, 19.54], [7.69, 7.29, 20.32], [7.69, 4.71, 21.22], [9.61, 6.43, 22.09], [7.69, 8.13, 22.9], [7.69, 5.58, 23.8], [9.61, 9.9, 2.74], [9.61, 12.46, 3.64], [11.54, 10.76, 4.44], [9.61, 9.03, 5.32], [9.62, 11.61, 6.22], [11.54, 9.91, 7.0], [11.54, 12.49, 7.9], [9.62, 10.76, 8.77], [11.54, 9.06, 9.58], [11.53, 11.62, 10.47], [9.6, 9.9, 11.39], [9.61, 12.44, 12.06], [11.51, 10.69, 13.27], [9.61, 12.42, 14.48], [9.61, 9.88, 15.15], [11.53, 11.6, 16.07], [11.54, 9.04, 16.96], [9.62, 10.74, 17.77], [11.54, 12.47, 18.64], [11.54, 9.88, 19.54], [9.62, 11.59, 20.32], [9.61, 9.01, 21.22], [11.54, 10.73, 22.1], [9.61, 12.43, 22.9], [9.61, 9.87, 23.8], [1.87, 3.81, 14.49], [3.85, 4.5, 13.26]], "top_of_the_easiest_route_A": [[3.84, 0.48, 1.17], [3.84, 3.02, 1.84], [3.84, 3.0, 24.7], [3.84, 0.45, 25.37], [1.92, 2.21, 26.58], [5.77, 4.78, 1.17], [5.77, 7.32, 1.84], [5.77, 7.3, 24.7], [5.77, 4.75, 25.37], [3.84, 6.51, 26.58], [7.69, 9.08, 1.17], [7.69, 11.62, 1.84], [7.69, 11.59, 24.7], [7.69, 9.05, 25.37], [5.77, 10.81, 26.58], [9.61, 4.78, 1.17], [9.61, 7.32, 1.84], [9.61, 7.3, 24.7], [9.61, 4.75, 25.37], [7.69, 6.51, 26.58], [11.54, 9.08, 1.17], [11.54, 11.62, 1.84], [11.54, 11.59, 24.7], [11.54, 9.05, 25.37], [9.61, 10.81, 26.58], [1.92, 1.32, 2.74], [1.93, 3.89, 3.64], [3.85, 2.2, 4.44], [1.93, 0.49, 5.31], [1.94, 3.09, 6.21], [3.86, 1.39, 7.0], [3.86, 3.98, 7.91], [1.94, 2.27, 8.76], [3.87, 0.58, 9.59], [3.86, 3.13, 10.48], [1.94, 1.41, 11.42], [1.92, 3.97, 12.06], [3.81, 1.93, 13.45], [1.88, 1.16, 15.19], [3.77, 2.85, 16.1], [3.82, 0.31, 16.97], [1.88, 2.02, 17.81], [3.84, 3.77, 18.67], [3.83, 1.2, 19.54], [1.91, 2.92, 20.34], [1.91, 0.35, 21.23], [3.84, 2.09, 22.1], [1.92, 3.8, 22.91], [1.92, 1.25, 23.8], [3.85, 5.62, 2.74], [3.85, 8.19, 3.63], [5.78, 6.49, 4.46], [3.85, 4.79, 5.32], [3.86, 7.39, 6.2], [5.78, 5.68, 7.02], [5.78, 8.29, 7.9], [3.87, 6.57, 8.74], [5.78, 4.87, 9.63], [5.78, 7.42, 10.49], [3.77, 5.79, 11.28], [3.87, 8.27, 12.07], [5.72, 6.51, 13.18], [3.82, 7.97, 14.5], [3.86, 5.45, 15.14], [5.76, 7.16, 16.07], [5.75, 4.62, 16.98], [3.83, 6.33, 17.78], [5.76, 8.06, 18.65], [5.76, 5.5, 19.54], [3.83, 7.22, 20.33], [3.84, 4.65, 21.23], [5.76, 6.39, 22.1], [3.84, 8.1, 22.9], [3.84, 5.55, 23.8], [5.77, 9.92, 2.74], [5.77, 12.48, 3.64], [7.7, 10.8, 4.44], [5.78, 9.09, 5.31], [5.78, 11.69, 6.23], [7.7, 9.98, 6.99], [7.7, 12.57, 7.91], [5.77, 10.89, 8.82], [7.7, 9.19, 9.59], [7.71, 11.72, 10.43], [5.78, 10.06, 11.42], [7.08, 12.74, 12.74], [7.75, 10.42, 13.48], [5.7, 12.19, 14.61], [5.74, 9.71, 15.22], [7.71, 11.45, 16.11], [7.68, 8.91, 16.97], [5.75, 10.62, 17.79], [7.68, 12.37, 18.66], [7.68, 9.8, 19.54], [5.76, 11.52, 20.33], [5.76, 8.95, 21.22], [7.68, 10.69, 22.1], [5.76, 12.39, 22.91], [5.76, 9.85, 23.8], [7.69, 5.62, 2.74], [7.7, 8.19, 3.63], [9.62, 6.5, 4.44], [7.7, 4.78, 5.32], [7.7, 7.39, 6.19], [9.63, 5.7, 7.0], [9.62, 8.29, 7.88], [7.7, 6.58, 8.73], [9.65, 4.89, 9.55], [9.66, 7.46, 10.43], [7.8, 5.84, 11.22], [7.73, 8.27, 12.06], [9.64, 6.41, 13.35], [7.68, 7.96, 14.51], [7.66, 5.42, 15.1], [9.6, 7.18, 16.07], [9.58, 4.62, 16.95], [7.68, 6.32, 17.77], [9.61, 8.07, 18.65], [9.6, 5.5, 19.54], [7.68, 7.22, 20.33], [7.68, 4.65, 21.23], [9.6, 6.38, 22.1], [7.68, 8.1, 22.9], [7.69, 5.55, 23.8], [9.62, 9.92, 2.73], [9.62, 12.49, 3.64], [11.54, 10.8, 4.44], [9.62, 9.09, 5.31], [9.62, 11.69, 6.21], [11.55, 9.99, 6.99], [11.56, 12.58, 7.89], [9.63, 10.87, 8.76], [11.56, 9.18, 9.57], [11.52, 11.76, 10.45], [9.63, 10.01, 11.41], [9.66, 12.6, 12.06], [11.52, 10.65, 13.37], [9.6, 12.25, 14.48], [9.62, 9.74, 15.2], [11.52, 11.48, 16.06], [11.54, 8.91, 16.96], [9.61, 10.63, 17.79], [11.52, 12.36, 18.65], [11.52, 9.8, 19.54], [9.6, 11.51, 20.34], [9.61, 8.95, 21.23], [11.53, 10.69, 22.1], [9.61, 12.4, 22.91], [9.61, 9.85, 23.8], [1.92, 3.69, 14.48], [4.48, 4.17, 12.72]]}, "run_times": ["search for forms and paths on the learned potential PET-MAD, 23 runs (107 to 151 atoms): 2 to 2,412 s each on 8 vCPUs (AMD EPYC, Intel Xeon).", "search for forms and paths on the learned potential PET-MAD, 2 runs (149 to 151 atoms): 2,995 to 7,412 s each on 16 vCPUs (AMD EPYC).", "force constants on the learned potential PET-MAD, from which DFT's optimiser starts, 23 runs (149 to 151 atoms): 43 to 271 s each on 8 vCPUs (AMD EPYC, Intel Xeon).", "r²SCAN relaxations of forms, paths and saddles in the DFT code, 31 runs (149 to 151 atoms): 17 to 216 s each on one H100.", "r²SCAN single point, with a search for lower electronic states, in the DFT code, 31 runs (107 to 151 atoms): 41 to 96 s each on one H100.", "PBEsol stresses of the perfect crystal, for its lattice, in the DFT code (1 atoms): 5 s on 16 vCPUs (AMD EPYC).", "PBEsol single point, with a search for lower electronic states, in the DFT code, 10 runs (149 to 151 atoms): 22 to 37 s each on one H100.", "RPBE stresses of the perfect crystal, for its lattice, in the DFT code (1 atoms): 5 s on 16 vCPUs (AMD EPYC).", "RPBE single point, with a search for lower electronic states, in the DFT code, 10 runs (149 to 151 atoms): 25 to 38 s each on one H100.", "r²SCAN single point, with a search for lower electronic states, in the DFT code, 2 runs (108 to 150 atoms): 49 to 64 s each on one H200.", "PBEsol single point, with a search for lower electronic states, in the DFT code (150 atoms): 23 s on one H200.", "RPBE single point, with a search for lower electronic states, in the DFT code (150 atoms): 28 s on one H200.", "r²SCAN relaxations of forms, paths and saddles in the DFT code, 6 runs (107 to 108 atoms): 357 to 834 s each on 8 vCPUs (AMD EPYC 9755).", "PBEsol single point, with a search for lower electronic states, in the DFT code, 4 runs (107 to 108 atoms): 200 to 233 s each on 8 vCPUs (AMD EPYC, AMD EPYC 9755).", "RPBE single point, with a search for lower electronic states, in the DFT code, 4 runs (107 to 108 atoms): 258 to 419 s each on 8 vCPUs (AMD EPYC, AMD EPYC 9755)."]}